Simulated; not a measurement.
{"formula": "Co5Si", "space_group": "Cmmm", "property": "magnetic ground state among collinear orders", "method": {"name": "r²SCAN", "program": "dft", "known_error": "On metals of V to Ni other than oxides and halides in our tests, it told rightly whether a magnet has a net moment or is an antiferromagnet in 82 of 96, made strong magnets' net moments 14% too large on average, and gave moments to 13 of 22 that have no magnetic order. Its competing phases and elements may have used any of our builds. Put on one zero, their energies agreed within 0.13 meV per atom in nine of ten, but about one magnetic run in fifty ended in another state."}, "notes": ["The moments are spins alone, and a site's is that within a sphere whose radius is about 0.4 of its atom's shortest bond.", "A label such as Co2 counts that element's sites, in the structure's order.", "Moments that are too large can reverse the polarisation's sign, as they do in iron.", "r²SCAN puts the magnetic metals Cr, Fe and Co too low in energy beside many of their compounds, so one that has been made can seem unstable, most of all where that element is among its competing phases.", "In our tests r²SCAN made most magnetic metals' net moments too large, a few by over half. A weak moment can be several times too large, and even a large one may not be real."], "caution": "Some of these results are doubtful; see the notes after them.", "values": {"magnetic_order": "ferromagnetic", "kind_of_order_is_decided_in_this_method": true, "net_moment_μB_per_formula_unit": 8.49, "magnetisation_T": 1.52, "site_moments_μB": {"Co2": 2.1, "Co1": 1.4, "Co3": 1.71}, "spin_polarisation_at_fermi_level_percent": -59, "list_of_orders": [{"order": "parallel spins", "energy_meV_per_magnetic_atom": 0}, {"order": "spins opposed in all of the Co2–Co2 pairs at 2.38 Å, none of the Co2–Co3 pairs at 2.41 Å and all of the Co3–Co3 pairs at 2.52 Å", "energy_meV_per_magnetic_atom": 107}, {"order": "spins opposed in none of the Co2–Co2 pairs at 2.38 Å, half of the Co2–Co3 pairs at 2.41 Å and none of the Co3–Co3 pairs at 2.52 Å", "energy_meV_per_magnetic_atom": 137}]}, "structure": {"cell": {"a": 2.793, "b": 11.865, "c": 3.928}, "sites": [["Co", "2a", 0, 0, 0], ["Co", "4i", 0, 0.3311, 0], ["Co", "4j", 0, 0.1619, 0.5], ["Si", "2c", 0.5, 0, 0.5]], "relaxed_in": "r²SCAN", "starting_structure": "a calculated one from the Alexandria database"}, "ground_state": {"method": "r²SCAN", "program": "dft", "energy_above_hull_meV_per_atom": 23}, "notes_on_the_results": {"notes": ["By their coarse meshes of k-points, the list's energies can be several meV off.", "The polarisation is averaged over about 0.1 eV, and is negative since it favours the minority spin.", "The crystal's relaxation moved far from the starting structure.", "The crystal's relaxation began in space group Amm2 with 6 atoms in the primitive cell, and ended within 0.03 Å of the higher symmetry of space group Cmmm.", "This is the lowest state found from 32 collinear starts. The list's distances and energies, per Co, are from rougher runs with fewer k-points, on the structure relaxed from parallel spins. With the two compared states relaxed and with the full k-points, the best other state lies 95 meV per Co higher. The list leaves out further states, from +159 up."]}}